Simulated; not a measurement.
{"formula": "CaF2", "space_group": "Fm-3m", "property": "a dopant's or impurity's charge states, levels and formation energy", "of": {"defect": "interstitial Cl"}, "series": ["Guests between the atoms in CaF2 (Fm-3m)", "Cl between the atoms in different crystals"], "results": {"r²SCAN": {"method": {"name": "r²SCAN supercell at one k-point, searched from several starting structures in PBEsol, corrected for its size, and set against HSE06's band edges, with the energies of the states that are stable or nearly so from a larger supercell of 117 atoms", "program": "VASP 6.6.1 for the supercells and the alignment of the band edges, and our DFT code for the host's permittivities, gap in HSE06 and competing phases, with our own scripts for the search, the relaxations and the size correction", "known_error": "As it's run here, against 10 measured levels of interstitials (all in Si or Ge), this method was 0.08 eV off on average, or 7% of the gap (18% at worst), where guessing mid-gap is 27% off. Any that it didn't find in the gap (2) count as at its edge. That passed our mark. The tests of the method as it's run here weren't blind: the calculation, and our rules for which values count, were refined after results on those cases had been seen, though nothing was fitted to them. Formation energies were checked only for 8 interstitial 3d metals in Si, and were 0.43 eV (16%) from measured ones on average, and mostly too low.", "formation_energies": "They are VASP's, all lowered by 0.14 eV, which is our DFT code's difference from it on single points at a charge of −1, each with its own elements. That is because VASP's PAW files here are lighter."}, "values": {"host_band_gap_in_HSE06_eV": 9.44, "stable_charges": [3, 1, -1], "further_charges_may_be_stable": true, "transition_levels": [{"charges": "+3/+1", "above_valence_band_eV": 0.99, "below_conduction_band_eV": 8.45}, {"charges": "+1/-1", "above_valence_band_eV": 2.84, "below_conduction_band_eV": 6.6}], "formation_energy_with_fermi_level_at_valence_band_top_eV": {"+3": -0.07, "+2": 1.42, "+1": 1.91, "0": 5.08, "-1": 7.58}, "formation_energy_with_fermi_level_in_mid_gap_eV": 2.86, "growth_for_these_energies": {"favours_the_defect": "most", "chemical_potentials_from_elements_at_0_K_eV": {"Cl": -1.2}, "in_equilibrium_with": ["Cl₂ gas at 1000 K and 1 bar"]}, "capture_of_a_carrier": {"charge_before": 0, "captures": "electron", "zero_phonon_line_eV": 6.94, "relaxation_energy_eV": 2.7, "mean_phonon_energy_meV": null, "huang_rhys_factor": null, "classical_barrier_to_nonradiative_capture_eV": null, "emission_peak_if_radiative_eV": 4.24, "emission_width_at_300_K_eV": null}}, "bader_charges": {"method": "Bader's partition of r²SCAN's density in our DFT code, on VASP's structures and spins, in units of e. They are usually much smaller than formal charges.", "by_the_cell's_charge": {"+3": {"guest": 1.25, "nearest_neighbours": [{"element": "F", "count": 4, "mean_charge": -0.54, "in_the_perfect_crystal": -0.85}]}, "+1": {"guest": 0.35, "nearest_neighbours": [{"element": "F", "count": 2, "mean_charge": -0.59, "in_the_perfect_crystal": -0.85}]}, "−1": {"guest": -0.75, "nearest_neighbours": [{"element": "Ca", "count": 4, "mean_charge": 1.66, "in_the_perfect_crystal": 1.69}, {"element": "F", "count": 6, "mean_charge": -0.85, "in_the_perfect_crystal": -0.85}]}}}, "second_code": {"method": "Our DFT code repeated the stable states in r²SCAN as single points on VASP's structures and spins, with its own PAW files and its own energies of the elements. It then searched each for a lower electronic state, with the spin free and the atoms held. The structures, the band edges, any change in a larger supercell and any hydrogen-like estimate are taken from the first calculation, so those aren't checked.", "levels_above_valence_band": {"(+3/+1)": {"VASP_eV": 0.99, "dft_eV": 1.02, "difference_as_percent_of_the_gap": 0.3}, "(+1/−1)": {"VASP_eV": 2.84, "dft_eV": 2.85, "difference_as_percent_of_the_gap": 0.1}}, "formation_energy_from_the_elements_in_mid_gap": {"VASP_eV": 1.8, "dft_eV": 1.66, "difference_as_percent": -7.8}, "search_by_charge": {"+3": "It found no state more than 0.05 eV lower.", "+1": "It found no state more than 0.05 eV lower.", "−1": "It found no state more than 0.05 eV lower."}}, "g0w0": {"method": "Our DFT code ran G₀W₀ from r²SCAN, without spin–orbit coupling, on the host's own cell, with a k-mesh of 4×4×4, and on the defect's closed shells, with the supercell's 60 sites and one k-point. A closed shell's quasiparticle gives the level with the atoms held, and our own code corrects that for the cell's size, taking its charge as a point. VASP's energy of the relaxation that follows is added where an electron leaves, and subtracted where one arrives. A level that takes several electrons at once is the mean of its steps. These levels weren't converged in the cell's size or checked against measurements, and a d or f level can depend strongly on the functional from which G₀W₀ starts.", "host's_gap_eV": 11.57, "levels": {"(+1/−1)": {"r²SCAN's_level_as_percent_of_HSE06's_gap": 30, "G₀W₀'s_level_above_its_valence_band_eV": 3.68, "as_percent_of_its_gap": 32, "steps": [{"from_charge": 1, "to_charge": 0, "G₀W₀'s_level_with_the_atoms_held_eV": 8.89, "r²SCAN's_relaxation_energy_eV": 4.61, "change_in_a_larger_supercell_eV": 0.12}, {"from_charge": -1, "to_charge": 0, "G₀W₀'s_level_with_the_atoms_held_eV": 1.71, "r²SCAN's_relaxation_energy_eV": 1.24, "change_in_a_larger_supercell_eV": 0.02, "doubt": "The guest has a host atom's site at a charge of −1 but not at 0, so this relaxation energy includes that rearrangement."}]}}}}, "HSE06": {"method": {"name": "HSE06 supercell at one k-point, with the atoms relaxed from where r²SCAN left them after a search in PBEsol, and corrected for its size, with r²SCAN's changes of energy in a larger supercell of 117 atoms", "program": "Our DFT code, after the semilocal runs in VASP 6.6.1, with our own scripts for the search, the relaxations and the size correction", "known_error": "As it's run here, against 9 measured levels of interstitials (all in Si or Ge), this method was 0.13 eV off on average, or 12% of the gap (28% at worst), where guessing mid-gap is 26% off. Any that it didn't find in the gap (2) count as at its edge. That missed our pass mark, since it lacked over a fifth of the levels. It gave no value for 1 more. The tests of the method as it's run here weren't blind: the calculation, and our rules for which values count, were refined after results on those cases had been seen, though nothing was fitted to them."}, "values": {"host_band_gap_eV": 9.44, "stable_charges": [3, 1, -1], "further_charges_may_be_stable": true, "transition_levels": [{"charges": "+3/+1", "above_valence_band_eV": 0.96, "below_conduction_band_eV": 8.48}, {"charges": "+1/-1", "above_valence_band_eV": 2.97, "below_conduction_band_eV": 6.48}]}}, "DD-RSH-CAM": {"method": {"name": "DD-RSH-CAM supercell at one k-point, with the atoms relaxed from where r²SCAN left them after a search in PBEsol, and corrected for its size, with r²SCAN's changes of energy in a larger supercell of 117 atoms", "program": "Our DFT code, after the semilocal runs in VASP 6.6.1, with our own scripts for the search, the relaxations and the size correction", "known_error": "As it's run here, against 9 measured levels of interstitials (all in Si or Ge), this method was 0.23 eV off on average, or 20% of the gap (54% at worst), and mostly too high, where guessing mid-gap is 26% off. Any that it didn't find in the gap (2) count as at its edge. That missed our pass mark, since it lacked over a fifth of the levels. It gave no value for 1 more. The tests of the method as it's run here weren't blind: the calculation, and our rules for which values count, were refined after results on those cases had been seen, though nothing was fitted to them."}, "values": {"host_band_gap_eV": 13.34, "stable_charges": [3, 1, -1], "further_charges_may_be_stable": true, "transition_levels": [{"charges": "+3/+1", "above_valence_band_eV": 3.38, "below_conduction_band_eV": 9.96}, {"charges": "+1/-1", "above_valence_band_eV": 5.58, "below_conduction_band_eV": 7.77}]}}}, "agreement": "The functionals r²SCAN, HSE06 and DD-RSH-CAM agree that this defect can turn positive (a donor level) or negative (an acceptor level), and that it is stable at a charge of +3, +1 and −1. A level counts here however deep it is, and needn't dope the crystal. Further charges may be stable in each. Of the levels that can be compared, (+3/+1) differs most: r²SCAN, HSE06 and DD-RSH-CAM put it 10%, 10% and 25% of the way up their gaps, and differ by 15% of the gap. These results aren't independent: the hybrids start from r²SCAN's structures and spins, or from each other's, and try no other charge, and r²SCAN takes HSE06's band edges.", "formation_energy_from_the_elements_in_mid_gap": {"about": "The guest comes from its element at 0 K, and any atom that it replaces returns to its own, so no compound limits their chemical potentials. The Fermi level is in the middle of HSE06's gap, and each method has its own lowest charge there. The elements have r²SCAN's structures and magnetic orders in each method, but for weak moments and moves worth under 0.05 eV, and any change that r²SCAN found in a larger supercell is added in each. Unless it's noted otherwise, the r²SCAN and rev-vdW-DF2 values are VASP's, shifted by our DFT code's difference from it on single points in r²SCAN. The HSE06 value comes from the same code and supercells as its levels, with no dispersion forces. The rev-vdW-DF2 value comes from single points in VASP on r²SCAN's structures and spins, at each charge within 0.5 eV of the lowest in r²SCAN. HSE06's and rev-vdW-DF2's formation energies haven't been checked against measurements.", "r²SCAN": {"program": "VASP, shifted towards our DFT code", "charge": -1, "energy_eV": 1.66}, "HSE06": {"program": "our DFT code", "charge": -1, "energy_eV": 2.13, "by_charge_with_fermi_level_at_valence_band_top_eV": {"+3": -0.99, "+1": 0.92, "−1": 6.86}}, "rev-vdW-DF2": {"program": "VASP, shifted towards our DFT code", "charge": -1, "energy_eV": 1.64}, "agreement": {"on_the_sign": "they agree", "spread_eV": 0.49, "spread_as_percent_of_the_mean_size": 27}}, "explaining_quantities": {"about": "These are for the first supercell, and the charges that came out stable, except those whose energy is only an estimate. Each functional relaxes from the last one's structure, and stops once it's predicted to gain under 8 meV more (16 in r²SCAN, after its first step), so distances may be a few hundredths of an Å off its own minimum, or still the last one's. One k-point can split bonds that should be equal, by as much as 6% for a soft centre in a narrow gap, and so a splitting of that size doesn't show a real distortion. A guest's move off its site may be false too. Orbitals are Kohn–Sham ones at the supercell's one k-point, which misses the band edges, and count from that functional's own valence-band top with no correction for the cell's charge, so they aren't transition levels. The nearest atoms needn't all be bonded.", "host_band_edges_on_r²SCAN's_structure_with_the_mean_potentials_aligned": {"r²SCAN": {"valence_band_top_eV": 0.0, "conduction_band_bottom_eV": 8.04}, "HSE06": {"valence_band_top_eV": -1.04, "conduction_band_bottom_eV": 8.41}}, "host_static_permittivity_in_r²SCAN_principal_values": [7.2, 7.2, 7.2], "r²SCAN": {"moments_and_shares": "within VASP's atomic spheres", "by_charge": {"+3": {"nearest_atoms_Å": {"F": [1.8, 1.8, 1.8, 1.81]}, "largest_move_of_a_host_atom_Å": 2.31, "the_cell's_moment_μB": 0, "highest_filled_orbital": {"eV": 0.01, "percent_on_the_guest": 0}, "lowest_empty_orbital": {"eV": 3.75, "percent_on_the_guest": 52}}, "+1": {"nearest_atoms_Å": {"F": [1.78, 1.79], "Ca": [2.51, 2.51]}, "largest_move_of_a_host_atom_Å": 0.59, "the_cell's_moment_μB": 0, "highest_filled_orbital": {"eV": -0.15, "percent_on_the_guest": 42}, "lowest_empty_orbital": {"eV": 5.13, "percent_on_the_guest": 53}}, "-1": {"nearest_atoms_Å": {"Ca": [2.55, 2.57, 2.6, 2.61], "F": [2.73, 2.78, 2.79, 2.85, 2.86, 2.87]}, "largest_move_of_a_host_atom_Å": 2.78, "the_cell's_moment_μB": 0, "highest_filled_orbital": {"eV": 0.94, "percent_on_the_guest": 25}, "lowest_empty_orbital": {"eV": 8.68, "percent_on_the_guest": 1}}}}, "HSE06": {"moments_and_shares": "Hirshfeld's and Voronoi's, in our DFT code", "by_charge": {"+3": {"nearest_atoms_Å": {"F": [1.77, 1.77, 1.77, 1.78]}, "largest_move_of_a_host_atom_Å": 2.29, "the_cell's_moment_μB": 0, "highest_filled_orbital": {"eV": -0.03, "percent_on_the_guest": 0}, "lowest_empty_orbital": {"eV": 5.91, "percent_on_the_guest": 47}}, "+1": {"nearest_atoms_Å": {"F": [1.77, 1.77], "Ca": [2.51, 2.51]}, "largest_move_of_a_host_atom_Å": 0.59, "the_cell's_moment_μB": 0, "highest_filled_orbital": {"eV": 0.06, "percent_on_the_guest": 57}, "lowest_empty_orbital": {"eV": 7.07, "percent_on_the_guest": 49}}, "-1": {"nearest_atoms_Å": {"Ca": [2.57, 2.59, 2.6, 2.61], "F": [2.75, 2.8, 2.81, 2.83, 2.86, 2.86]}, "largest_move_of_a_host_atom_Å": 2.79, "the_cell's_moment_μB": 0, "highest_filled_orbital": {"eV": 1.16, "percent_on_the_guest": 63}, "lowest_empty_orbital": {"eV": 10.13, "percent_on_the_guest": 1}}}}, "DD-RSH-CAM": {"moments_and_shares": "Hirshfeld's and Voronoi's, in our DFT code", "by_charge": {"+3": {"nearest_atoms_Å": {"F": [1.73, 1.73, 1.74, 1.74]}, "largest_move_of_a_host_atom_Å": 2.3, "the_cell's_moment_μB": 0, "highest_filled_orbital": {"eV": 0.33, "percent_on_the_guest": 29}, "lowest_empty_orbital": {"eV": 10.96, "percent_on_the_guest": 48}}, "+1": {"nearest_atoms_Å": {"F": [1.74, 1.74], "Ca": [2.52, 2.53]}, "largest_move_of_a_host_atom_Å": 0.6, "the_cell's_moment_μB": 0, "highest_filled_orbital": {"eV": 0.74, "percent_on_the_guest": 68}, "lowest_empty_orbital": {"eV": 11.94, "percent_on_the_guest": 48}}, "-1": {"nearest_atoms_Å": {"Ca": [2.58, 2.6, 2.61, 2.64], "F": [2.77, 2.8, 2.83, 2.84, 2.88, 2.9]}, "largest_move_of_a_host_atom_Å": 2.81, "the_cell's_moment_μB": 0, "highest_filled_orbital": {"eV": 2.0, "percent_on_the_guest": 75}, "lowest_empty_orbital": {"eV": 14.07, "percent_on_the_guest": 1}}}}}, "structure": {"host": {"relaxed_in": "r²SCAN", "relaxed_by": "our DFT code", "cell": {"a": 5.438}, "sites": [["Ca", "4a", 0, 0, 0], ["F", "8c", 0.25, 0.25, 0.25]], "starting_structure": "a measured one from the Crystallography Open Database"}, "defect_in_r²SCAN": {"supercell_vectors_Å": [[-2.719, 5.438, 8.157], [8.157, 5.438, 2.719], [-8.157, 5.438, -2.719]], "the_16_nearest_atoms_from_the_guest_by_charge_Å": {"+3": [["F", 0.09, 1.27, -1.27], ["F", 0.08, 1.28, 1.26], ["F", 0.1, -1.29, -1.26], ["F", 0.09, -1.28, 1.27], ["Ca", 1.6, 0.0, 2.86], ["Ca", 1.65, 0.0, -2.84], ["F", -2.6, -1.42, -1.43], ["F", -2.6, 1.43, -1.43], ["F", -2.62, -1.42, 1.42], ["F", -2.63, 1.43, 1.42], ["Ca", 1.68, -2.89, -0.02], ["Ca", 1.68, 2.89, -0.02], ["F", 2.77, 1.37, 1.36], ["F", 2.78, -1.36, 1.36], ["F", 2.79, 1.38, -1.38], ["F", 2.79, -1.38, -1.38]], "+1": [["F", 0.01, 0.05, -1.78], ["F", -0.02, -0.04, 1.79], ["Ca", -1.77, -1.79, 0.02], ["Ca", 1.76, 1.79, -0.01], ["F", 2.62, 0.09, 1.36], ["F", -2.64, -0.08, -1.35], ["F", -0.11, -2.68, -1.36], ["F", 2.69, 0.13, -1.36], ["F", 0.1, 2.69, 1.36], ["F", -2.7, -0.13, 1.36], ["F", -0.11, -2.71, 1.37], ["F", 0.1, 2.71, -1.37], ["Ca", 1.41, -1.41, -2.79], ["Ca", -1.43, 1.41, 2.79], ["Ca", 1.41, -1.47, 2.82], ["Ca", -1.42, 1.48, -2.82]], "-1": [["Ca", 1.33, 1.65, -1.42], ["Ca", 1.37, -1.55, 1.53], ["Ca", -1.56, -1.53, -1.41], ["Ca", -1.56, 1.39, 1.57], ["F", -0.24, 2.71, 0.21], ["F", 2.77, -0.18, 0.19], ["F", -0.16, -0.07, -2.78], ["F", -0.11, -2.84, 0.05], ["F", -0.12, -0.06, 2.86], ["F", -2.87, -0.09, 0.08], ["F", 2.6, 0.02, -2.58], ["F", 2.7, 2.55, 0.15], ["F", -0.21, 2.62, -2.79], ["F", -0.11, -2.8, -2.65], ["F", 2.62, -0.09, 2.85], ["F", 2.63, -2.84, 0.1]]}}}, "notes": {"on all the methods": ["Charges from +3 to −1 were calculated, in a supercell of 60 atoms whose images lie 10.2 Å apart. There, at one mean-value k-point, away from Γ, VASP relaxed 82 defect structures with PBEsol, and then, with r²SCAN, the best at each charge that the defect held. A relaxation stops, often at its first step in the second functional, once it is predicted to gain under 4 meV more in the first or 8 meV in the second (16 after its first step), and that gain is counted. One that runs out of steps may have up to 50 meV left. The size correction (after Kumagai and Oba) uses a static permittivity of 7.2. Of the structures in PBEsol, 52 began from random places, at charges of +3, +2, +1, 0 and −1, and seven of these came to no usable end. Where PBEsol left other forms near the best there, the lowest few were relaxed in r²SCAN too. Last, nine in PBEsol began from the best structure of a nearby charge. That stage, with its finds carried to nearby charges, lowered the first supercell's own state by 1.29 eV at +3, 0.69 eV at +2 and 0.81 eV at −1.", "Only its likeliest places and some random ones were calculated, so a lower one may have been missed.", "A guest that takes a host atom's site, and leaves that atom between the others, can count as this defect too, but the search often misses such forms. The values aren't compared with those of the two as separate defects, which may cost less.", "At a charge of −1 it has in effect taken one F's site in the first supercell, so the atom without a site is the host's.", "At a charge of +3 it has pushed one Ca so far that it may have taken that atom's site, and left that atom as the interstitial. The two may then cost less apart.", "Only the nearest neighbours are listed, so longer bonds may be left out.", "Every value leaves out spin–orbit coupling, which in r²SCAN hardly changes the host's gap.", "The host was relaxed with its symmetry kept. On a coarser k-mesh that both codes took, VASP's gap with the supercell's PAW files differs from our DFT code's in HSE06 by −0.006 eV (−0.1%), and in DD-RSH-CAM by −0.030 eV (−0.2%).", "DD-RSH-CAM's share of exact exchange comes from the electronic permittivity in r²SCAN, and wasn't made self-consistent. Fitted to the screening in the random-phase approximation on r²SCAN's bands, its inverse range is 1.51 Å⁻¹.", "The search can still miss a lower structure. In 91 settled defects of a random sample, twelve further random starting structures at each charge that they held lowered the least energy at some Fermi level by over 0.1 eV in 11, in r²SCAN's first supercell. The median of those falls was 0.4 eV (17% of the gap), and the largest 1.9 eV. Counting unstable charges too, 27 of 424 states fell by over 0.1 eV. This record's values include no such further random structures.", "To scale any error here, 0.1 eV is 1.1% of this crystal's gap in HSE06. The tests and other runs of ours that the methods' notes cite mostly used earlier builds of the programs."], "on r²SCAN": ["Aligned by the mean electrostatic potential, HSE06's valence-band top lies 1.04 eV below r²SCAN's, and its conduction-band bottom 0.37 eV above r²SCAN's, whose gap is 8.04 eV with the supercell's settings. Unless it is said below, a deep level stays put while those edges move, so its depth changes by that edge's shift.", "With r²SCAN, VASP also relaxed the states that are stable or nearly so in a larger supercell, of 117 atoms whose images lie 12.8 Å apart, and corrected them likewise. That changed their energies by +0.31 eV at +3, +0.14 eV at +2, −0.15 eV at +1, −0.04 eV at 0 and −0.02 eV at −1. The results include those changes, while the structures and the relaxation that follows a capture are the first cell's. Any other charge takes the change of the nearest one that was repeated. Counting from the valence-band top, the first cell alone gave (+3/+1) at 1.22 eV; (+1/−1) at 2.77 eV. A still larger cell might move (+3/+1) by up to as much again, either way.", "The level (+3/+1) takes more than one electron at once (negative U), and there the charge +2 lies 0.51 eV higher. The level (+1/−1) takes more than one electron at once (negative U), and there the charge 0 lies 0.34 eV higher.", "At a charge of −1, it has 4 Ca at 2.55 to 2.61 Å and 6 F at 2.73 to 2.87 Å, and 2 F atoms have moved 2.4 to 2.8 Å away from it. At a charge of +1, it has 2 F at 1.79 Å. At a charge of +3, it has 4 F at 1.80 Å, and one Ca atom has moved 2.3 Å away from it.", "From its element at 0 K, whatever else that would form, it costs 1.20 eV less.", "At a charge of 0 the defect can capture an electron from the conduction-band bottom, which frees 6.94 eV. The atoms then rearrange, by 20.8 amu^½ Å in mass-weighted distance, and give 2.70 eV to phonons, so the emission peaks at 4.24 eV. Of that relaxation, 0.73 eV is the correction for the cell's size, mostly for the ions' polarisation beyond it. The motion and its forces are only those within the cell. An atom moves by 1.5 Å or more, even to the nearest copy of the final structure. Any error in HSE06's gap passes into these energies. So this capture's relaxation probably includes a step from one well to another, which one pair of parabolas doesn't describe, and no phonon energy, Huang–Rhys factor, barrier or width is given. This capture is at the level (0/−1), 2.50 eV above the valence-band top and 6.94 eV below the conduction-band bottom. That isn't among the levels above, since the state at a charge of 0 misses being stable by 0.34 eV where it comes nearest. In that state, with one unpaired electron and 61% of the atoms' spin on one Cl, it has 8 F at 2.35 to 2.56 Å and 6 Ca at 2.78 Å. In our tests of an earlier version of this method in GaN, emission peaks were 0.15 to 0.9 eV too low, or 4 to 26% of its gap. The guest has a host atom's site at a charge of −1 but not at 0, so the zero-phonon line and any relaxation energy include that rearrangement, which a capture may not bring about.", "The search stops at a charge of +3, though the defect may have more electrons to lose. So a level may be missing, and the formation energy too high where the Fermi level is low.", "Cl₂ is taken as no richer than at 1000 K and 1 bar, and all else is at 0 K. With the Fermi level less than 0.02 eV above the valence-band top, or less than 1.86 eV below the conduction-band bottom, its energy is below zero, so it would form until it had pushed the Fermi level back.", "The size correction reaches 2.7 eV in the first supercell, so the energy at a charge of +3 is less sure. The level (+3/+1) lies inside r²SCAN's own valence band, and would leave the gap if it moved with that edge to HSE06's. By this method, the last hole at a charge of +3 is bound hardly more deeply, if at all, than one that traps itself in the perfect crystal, which gains 1.76 eV with its self-interaction avoided. So it may belong or pass to the host, and that charge may not be stable. HSE06 often makes so wide a gap too narrow, by a few tenths of an eV or, in the widest, by over 2 eV, so levels may lie further from one edge or both than is given, and one just inside the true gap may be missed. The edges' error also passes into the formation energies of charged states, and of those with a shallow or localised carrier.", "The chemical potentials rest on energies at 0 K in r²SCAN, by our DFT code, of the elements, the host and any competing phases, each relaxed within its symmetry and searched for lower magnetic states in small cells. Those phases were picked from lists of known and predicted crystals by earlier calculations and learned potentials' estimates, so one may have been missed. Unmeasured cells that seem to be only the host with a little of the guest weren't counted."], "on HSE06": ["Our DFT code then relaxed the perfect cell and five of the defect's structures in HSE06, on the same lattice. The perfect cell's atoms hardly moved. The valence-band top is the perfect cell's highest level, moved by HSE06's step from its k-point to the true top, and the gap of 9.4 eV is HSE06's by our DFT code.", "At each structure's end our DFT code searched for a lower electronic state, with the net spin free. The atoms were held in that search, so it can miss a state that is lower only once they have moved. For the states that count it found none more than 0.03 eV lower.", "With r²SCAN, VASP also relaxed the states that are stable or nearly so in a larger supercell, of 117 atoms whose images lie 12.8 Å apart, and corrected them likewise. That changed their energies by +0.31 eV at +3, +0.14 eV at +2, −0.15 eV at +1, −0.04 eV at 0 and −0.02 eV at −1. HSE06 wasn't run in that cell, and its energies at those charges are given the same changes. A still larger cell might move a level by up to as much again, either way. Any other charge takes the change of the nearest one that was repeated.", "As the Fermi level rises through the gap, the defect's charge goes from +3 to +1, then −1. (+3/+1) lies 0.96 eV above the valence-band top and 8.48 eV below the conduction-band bottom. It takes more than one electron at once (negative U), and there the charge +2 lies 0.68 eV higher. (+1/−1) lies 2.97 eV above the valence-band top and 6.48 eV below the conduction-band bottom. It takes more than one electron at once (negative U), and there the charge 0 lies 0.57 eV higher.", "Counting from the valence-band top, the study from r²SCAN's energies, in the same gap, has (+3/+1) at 0.99 eV; (+1/−1) at 2.84 eV.", "At a charge of −1, it has 4 Ca at 2.57 to 2.61 Å and 6 F at 2.75 to 2.86 Å, and 2 F atoms have moved 2.4 to 2.8 Å away from it. At a charge of +1, it has 2 F at 1.77 Å. At a charge of +3, it has 4 F at 1.77 Å, and one Ca atom has moved 2.3 Å away from it.", "The defect's own relaxation in HSE06 gained 0.04 eV at +3, 0.03 eV at +2, 0.03 eV at +1, 0.01 eV at 0 and 0.02 eV at −1.", "The search stops at a charge of +3, though the defect may have more electrons to lose. So a level may be missing where the Fermi level is low.", "In the study in r²SCAN, the last hole at a charge of +3 is bound hardly more deeply, if at all, than one that traps itself in the perfect crystal, which gains 1.76 eV with its self-interaction avoided. So it may belong or pass to the host, and that charge may not be stable. HSE06 often makes so wide a gap too narrow, by a few tenths of an eV or, in the widest, by over 2 eV, so levels may lie further from one edge or both than is given, and one just inside the true gap may be missed."], "on DD-RSH-CAM": ["Our DFT code then relaxed the perfect cell and five of the defect's structures in DD-RSH-CAM, on the same lattice. The perfect cell's atoms hardly moved. The valence-band top is the perfect cell's highest level, moved by DD-RSH-CAM's step from its k-point to the true top, and the gap of 13.3 eV is DD-RSH-CAM's by our DFT code. DD-RSH-CAM's share of exact exchange falls from 100% at short range to 46% at long range, which is the inverse of the crystal's electronic permittivity, and is half way between at 0.3 Å.", "At each structure's end our DFT code searched for a lower electronic state, with the net spin free. The atoms were held in that search, so it can miss a state that is lower only once they have moved. For the states that count it found none more than 0.03 eV lower.", "With r²SCAN, VASP also relaxed the states that are stable or nearly so in a larger supercell, of 117 atoms whose images lie 12.8 Å apart, and corrected them likewise. That changed their energies by +0.31 eV at +3, +0.14 eV at +2, −0.15 eV at +1, −0.04 eV at 0 and −0.02 eV at −1. DD-RSH-CAM wasn't run in that cell, and its energies at those charges are given the same changes. A still larger cell might move a level by up to as much again, either way. Any other charge takes the change of the nearest one that was repeated.", "As the Fermi level rises through the gap, the defect's charge goes from +3 to +1, then −1. (+3/+1) lies 3.38 eV above the valence-band top and 9.96 eV below the conduction-band bottom. It takes more than one electron at once (negative U), and there the charge +2 lies 0.78 eV higher. (+1/−1) lies 5.58 eV above the valence-band top and 7.77 eV below the conduction-band bottom. It takes more than one electron at once (negative U), and there the charge 0 lies 0.68 eV higher.", "Counting from the valence-band top, the study from r²SCAN's energies, in HSE06's gap of 9.4 eV, has (+3/+1) at 0.99 eV; (+1/−1) at 2.84 eV. That puts (+3/+1) 8.45 eV and (+1/−1) 6.60 eV below HSE06's conduction-band bottom.", "At a charge of −1, it has 4 Ca at 2.58 to 2.64 Å and 6 F at 2.77 to 2.90 Å, and 2 F atoms have moved 2.4 to 2.8 Å away from it. At a charge of +1, it has 2 F at 1.74 Å. At a charge of +3, it has 4 F at 1.73 Å, and one Ca atom has moved 2.3 Å away from it.", "The defect's own relaxation in DD-RSH-CAM gained 0.26 eV at +3, 0.17 eV at +2, 0.10 eV at +1, 0.03 eV at 0 and 0.05 eV at −1.", "The search stops at a charge of +3, though the defect may have more electrons to lose. So a level may be missing where the Fermi level is low.", "In the study in r²SCAN, the last hole at a charge of +3 is bound hardly more deeply, if at all, than one that traps itself in the perfect crystal, which gains 1.76 eV with its self-interaction avoided. So it may belong or pass to the host, and that charge may not be stable. In our tests on seven alkali halides, DD-RSH-CAM's gap was within 0.45 eV of the measured one in five, and 0.8 and 1.3 eV too wide in the two fluorides. So this gap may be too wide, and levels may lie nearer one edge or both than is given."]}, "run_times": ["HSE06 single point, with a search for lower states, in our DFT code (60 atoms): 194 s on 8 vCPUs (AMD EPYC).", "HSE06 relaxation, with a search for lower states, in our DFT code, 6 runs (60 to 61 atoms): 82 to 639 s each on 8 vCPUs (AMD EPYC, Intel Xeon).", "HSE06 band edges of the host in our DFT code (3 atoms): 7 s on 16 vCPUs (AMD EPYC).", "DD-RSH-CAM single point, with a search for lower states, in our DFT code (60 atoms): 270 s on 8 vCPUs (AMD EPYC).", "DD-RSH-CAM relaxation, with a search for lower states, in our DFT code, 6 runs (60 to 61 atoms): 139 to 1,588 s each on 8 vCPUs (AMD EPYC, Intel Xeon).", "DD-RSH-CAM band edges of the host in our DFT code (3 atoms): 8 s on 16 vCPUs (AMD EPYC).", "HSE06 single point of a reference in our DFT code (2 atoms): 6 s on 8 vCPUs (AMD EPYC).", "r²SCAN single point, with a search for lower states, in our DFT code, 4 runs (60 to 61 atoms): 30 to 68 s each on 8 vCPUs (AMD EPYC, Intel Xeon).", "r²SCAN single point of a reference in our DFT code (2 atoms): 5 s on 8 vCPUs (AMD EPYC).", "G₀W₀ of the host in our DFT code (3 atoms): 6 s on 16 vCPUs (AMD EPYC).", "G₀W₀ of a doped supercell in our DFT code, 2 runs (61 atoms): 108 to 115 s each on 16 vCPUs (Intel Xeon)."]}